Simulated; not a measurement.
{"formula": "LaOsRhB2", "space_group": "F222", "property": "plasma frequency and Fermi velocity", "method": {"name": "r²SCAN", "program": "The DFT code and BoltzTraP2 26.3.1", "known_error": "In our tests on 28 metals, its plasma frequencies missed the measured ones by 13% in the median and were mostly too high, most of all in the magnets Fe and FeSn, at 1.7 and 2.6 times the measured."}, "notes": ["BoltzTraP2 interpolated the bands from 636 irreducible k-points. The sums over the Fermi surface are at 300 K, without spin–orbit coupling. The plasma frequency is Drude's, unscreened. All electrons are taken to have one mean free path λ, which isn't calculated. Correlations that make electrons heavier are left out."], "structure": {"cell": {"a": 6.344, "b": 9.274, "c": 10.413}, "sites": [["La", "4a", 0, 0, 0], ["La", "4c", 0.25, 0.25, 0.25], ["Os", "8g", 0, 0, 0.3647], ["Rh", "8h", 0.25, 0.25, 0.617], ["B", "8f", 0, 0.3307, 0], ["B", "8i", 0.25, 0.5643, 0.25]], "relaxed_in": "r²SCAN", "starting_structure": "a calculated one from the Open Quantum Materials Database"}, "values": {"plasma_frequency_eV": 2.89, "rms_fermi_velocity_1e5_m_per_s": 4.48, "resistivity_times_mean_free_path_1e-16_ohm_m2": 27.4, "lowest_plasma_frequency_eV": 2.49, "highest_plasma_frequency_eV": 3.44, "resistivity_times_mean_free_path_along_best_axis_1e-16_ohm_m2": 19.2, "resistivity_times_mean_free_path_along_worst_axis_1e-16_ohm_m2": 37.7}, "ground_state": {"method": "r²SCAN", "program": "dft", "energy_above_hull_meV_per_atom": 0, "magnetic_order": "none"}, "notes_on_the_results": {"notes": ["The plasma frequency is 3.44 eV along b, 2.66 along a and 2.49 along c, with a root mean square of 2.89. On their own k-mesh, these sums have 0.24 states per eV and atom at the Fermi level.", "The resistivity times λ is 19.2 × 10⁻¹⁶ Ω m² along b, 32.3 along a and 37.7 along c, with a harmonic mean of 27.4."]}, "run_times": {"this_property": ["r²SCAN single point with band energies, 5 runs (10 atoms, 7×7×7 k-mesh): from 11 s to 38 s (both of those: bands at 320 k-points) on 16 vCPUs, summing to 1.8 min.", "BoltzTraP2, band interpolation and Boltzmann transport, 3 runs (10 atoms, 4 bands): from 3 s (99 irreducible k-points) to 4 s (636 irreducible k-points) on 4 vCPUs (Intel Xeon), summing to 10 s.", "Together these used 29 vCPU-minutes."]}}